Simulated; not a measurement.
{"material": "amorphous Si₀.₈Al₀.₂O₁.₉ on monolayer MoSe₂", "family": "amorphous insulators on monolayer channels", "design": {"channel": "MoSe2", "host": "Si", "guest": "Al", "share": 0.2, "nitrogen": 0}, "what": "one periodic stack of amorphous Si₀.₈Al₀.₂O₁.₉ and monolayer MoSe₂, with two interfaces", "formula": "Al10Mo12H8O99Se24Si40", "method": "A stack is periodic, with one perfect trigonal prismatic sheet of 12 formula units between the two faces of a film of the insulator. The film was melted and quenched alone by the learned potential PET-MAD, with every mass set to 25 u, and four hydrogens on each face, which extra anions balance (two H₂O in an oxide). Restraints kept it within 21 Å, the anions apart, and each hydrogen on an anion near its face. That potential, with D3's dispersion, laid the sheet on the film and set the stack's height. Then r²SCAN+rVV10 relaxed its atoms for up to about eight steps at Γ, and r²SCAN at one other k-point lined up the sheet and the film's middle by the potentials at their atoms. The insulator's edges are medians over 6 cells of the glass alone, which PET-MAD quenched and r²SCAN relaxed. They are from PBE0 with 1/ε∞ of exact exchange, in one snapshot of PET-MAD's zero-point and 300 K vibrations. The sheet is cut from the 2H crystal, as r²SCAN+rVV10 relaxes that. Its edges are the free sheet's in HSE06, each moved as spin–orbit coupling moves r²SCAN's. The code is our DFT code, but for the crystal, the spin–orbit shifts and the glass's ε∞, which are VASP's.", "check_against_measurements": {"summary": "This method failed its check, against 20 barriers for holes by photoemission on MoS₂ and WS₂ of one or more layers. A change of insulator was 1.31 eV off (root mean square), where 0.5 was allowed and predicting no change gives 1.28. The values were 1.0 eV off, and the worst, one each of TiO₂ and ZnO, 2.5 eV. Three changes of channel on silica were 0.95 eV off, against 0.57. Six conduction edges by internal photoemission were from 0.4 eV too low to 1.4 eV too high. These figures are from before hydrogen was tethered to the anions in the melt. The channel's gap, which the barrier for electrons subtracts, is unchecked, as are the density, the permittivity and the bonds.", "properties": {}}, "caveats": ["The barriers rest on the dipoles of the film's faces, which the potential and the assumed amount of hydrogen set, and the standard errors leave that out. The potential feels no long-range field, and nothing keeps a film unpolarised. So a stack's barriers are for the film's middle, between faces whose own can differ by 2 eV. An insulator that is grown on a sheet may meet it quite differently, and its screening of the sheet's gap isn't included.", "A stack has a gap if r²SCAN gives it over 0.3 eV at its one k-point. The others are averaged in, and the mean is unsound if they are the majority.", "By our own rule, a cell is partly crystallised if its cations' strongest Bragg peak is over half a perfect crystal's. Glassy ones have 0.15 to 0.4 of it, and some lie between.", "The hybrid's gaps of these glasses can miss those of real films by about 2 eV either way. Silica's is 9.9 eV against a measured 8.9 (Afanas'ev and Stesmans, 2000).", "The quick quench leaves defects in some films, such as molecules of water, or silicon with under four anions."], "this_stack": {"electron_barrier_ev": 2.723, "hole_barrier_ev": 4.454, "r2scan_gap_at_one_k_point_ev": 2.002}, "mean_of_all_stacks": {"electron_barrier_ev": 2.297, "hole_barrier_ev": 4.881, "percent_with_a_gap": 100.0}, "partly_crystallised": false, "strongest_bragg_peak_of_the_cations": 0.175, "closest_pair_across_without_hydrogen": {"atoms": "Se–O", "angstrom": 3.08}, "hydrogens_on_no_anion": 0, "oxygens_with_two_or_more_hydrogens": 0, "silicons_with_under_four_anions": 0, "quench_ps": 13.8, "structure_from_learned_potential": {"lattice_angstrom": [[11.46, 0.0, 0.0], [-5.73, 9.924, 0.0], [0.0, 0.0, 28.801]], "sites_fractional": [["Mo", 0.163, 0.6699, 0.0499], ["Se", 0.8294, 0.336, 0.9927], ["Se", 0.8305, 0.339, 0.107], ["Mo", 0.3293, 0.0022, 0.0499], ["Se", 0.9966, 0.6703, 0.9923], ["Se", 0.9963, 0.6695, 0.1072], ["Mo", 0.1626, 0.169, 0.05], ["Se", 0.8287, 0.8362, 0.9929], ["Se", 0.8295, 0.8353, 0.1081], ["Mo", 0.3291, 0.5032, 0.0504], ["Se", 0.9942, 0.1678, 0.9935], ["Se", 0.9971, 0.1706, 0.1076], ["Mo", 0.495, 0.8355, 0.0505], ["Se", 0.163, 0.5029, 0.9925], ["Se", 0.1629, 0.5037, 0.1077], ["Mo", 0.4963, 0.3356, 0.05], ["Se", 0.1623, 0.0025, 0.9924], ["Se", 0.1627, 0.0025, 0.1074], ["Mo", 0.6623, 0.6695, 0.0502], ["Se", 0.3298, 0.3368, 0.9929], ["Se", 0.3291, 0.3357, 0.1072], ["Mo", 0.8295, 0.0021, 0.0511], ["Se", 0.4957, 0.6695, 0.9931], ["Se", 0.4957, 0.6696, 0.1079], ["Mo", 0.663, 0.1703, 0.0506], ["Se", 0.3301, 0.8359, 0.9924], ["Se", 0.3285, 0.836, 0.1077], ["Mo", 0.8301, 0.504, 0.0496], ["Se", 0.4972, 0.1693, 0.9926], ["Se", 0.4954, 0.1687, 0.1075], ["Mo", 0.9962, 0.8359, 0.0501], ["Se", 0.6625, 0.5035, 0.9923], ["Se", 0.6629, 0.5027, 0.1073], ["Mo", 0.9966, 0.3369, 0.0502], ["Se", 0.6641, 0.0037, 0.9945], ["Se", 0.6617, 0.0025, 0.1081], ["O", 0.1372, 0.2876, 0.5504], ["Si", 0.8999, 0.1902, 0.4559], ["Si", 0.2483, 0.8046, 0.5655], ["O", 0.8508, 0.8277, 0.3396], ["O", 0.1208, 0.2275, 0.2947], ["Si", 0.268, 0.0699, 0.5355], ["O", 0.296, 0.7815, 0.3211], ["O", 0.2422, 0.5237, 0.5975], ["O", 0.4236, 0.7125, 0.4535], ["O", 0.4889, 0.7638, 0.8171], ["O", 0.86, 0.6281, 0.4009], ["O", 0.167, 0.6993, 0.8604], ["Si", 0.4181, 0.7757, 0.7712], ["O", 0.2233, 0.1393, 0.2303], ["Si", 0.9771, 0.866, 0.6856], ["O", 0.4996, 0.4155, 0.6101], ["O", 0.2718, 0.9535, 0.5659], ["O", 0.7238, 0.6269, 0.5821], ["Si", 0.2419, 0.8441, 0.8326], ["Si", 0.9036, 0.0692, 0.79], ["O", 0.0651, 0.8967, 0.7336], ["O", 0.5245, 0.1578, 0.4276], ["Si", 0.3519, 0.2949, 0.2341], ["O", 0.1526, 0.7199, 0.5231], ["O", 0.9897, 0.9975, 0.6621], ["Si", 0.896, 0.2155, 0.24], ["O", 0.7394, 0.9942, 0.3532], ["Si", 0.7423, 0.1353, 0.857], ["Si", 0.4004, 0.0287, 0.4516], ["O", 0.9478, 0.9587, 0.8021], ["O", 0.1893, 0.0819, 0.3743], ["O", 0.011, 0.2135, 0.8133], ["O", 0.1556, 0.1962, 0.4625], ["O", 0.7627, 0.5298, 0.6919], ["O", 0.4794, 0.3103, 0.2061], ["O", 0.7394, 0.233, 0.3719], ["O", 0.6417, 0.5877, 0.7565], ["Al", 0.635, 0.8176, 0.8477], ["O", 0.7837, 0.3076, 0.6812], ["O", 0.9291, 0.1201, 0.4997], ["Si", 0.1498, 0.6972, 0.3448], ["Si", 0.1535, 0.5708, 0.736], ["O", 0.0455, 0.4551, 0.5374], ["O", 0.1371, 0.6777, 0.7039], ["O", 0.575, 0.2309, 0.6165], ["Si", 0.607, 0.1954, 0.6666], ["Si", 0.732, 0.393, 0.7163], ["Si", 0.072, 0.5482, 0.8408], ["O", 0.3064, 0.9421, 0.4075], ["Al", 0.9436, 0.7862, 0.3799], ["O", 0.9969, 0.3456, 0.4457], ["Si", 0.5826, 0.58, 0.6099], ["O", 0.4455, 0.7832, 0.6522], ["Si", 0.8281, 0.5436, 0.4478], ["O", 0.5495, 0.0414, 0.6732], ["Si", 0.2527, 0.3771, 0.2825], ["Si", 0.0357, 0.2784, 0.8647], ["O", 0.2808, 0.5087, 0.5065], ["O", 0.302, 0.0635, 0.4814], ["O", 0.1906, 0.7326, 0.6146], ["O", 0.8228, 0.701, 0.2579], ["O", 0.8821, 0.2136, 0.8864], ["O", 0.0834, 0.5552, 0.7857], ["O", 0.7297, 0.8697, 0.2682], ["Si", 0.0867, 0.1663, 0.5137], ["O", 0.6809, 0.7854, 0.4154], ["O", 0.2584, 0.4664, 0.4137], ["Al", 0.6795, 0.9708, 0.296], ["O", 0.8233, 0.7816, 0.705], ["O", 0.6407, 0.8398, 0.9066], ["Al", 0.0841, 0.0905, 0.4163], ["O", 0.9285, 0.1205, 0.4053], ["O", 0.5281, 0.9594, 0.2857], ["Si", 0.1782, 0.4442, 0.5505], ["O", 0.3399, 0.0235, 0.3188], ["O", 0.7458, 0.1582, 0.4561], ["O", 0.9422, 0.2295, 0.6498], ["O", 0.5029, 0.5572, 0.459], ["O", 0.3855, 0.7913, 0.5586], ["O", 0.6233, 0.8189, 0.5032], ["Si", 0.5241, 0.3093, 0.5818], ["O", 0.6906, 0.4764, 0.8284], ["O", 0.1312, 0.8867, 0.8196], ["O", 0.9981, 0.9608, 0.2695], ["Al", 0.8103, 0.9193, 0.3879], ["O", 0.9889, 0.3736, 0.2542], ["O", 0.5764, 0.2722, 0.7092], ["O", 0.221, 0.4903, 0.3008], ["Si", 0.3744, 0.9195, 0.2901], ["O", 0.3122, 0.6302, 0.7467], ["O", 0.1365, 0.6134, 0.3897], ["O", 0.9825, 0.5044, 0.642], ["Si", 0.565, 0.9053, 0.6796], ["Si", 0.7576, 0.5484, 0.5429], ["O", 0.5342, 0.8708, 0.735], ["O", 0.5108, 0.6477, 0.5844], ["Si", 0.8454, 0.838, 0.2823], ["O", 0.807, 0.4146, 0.7644], ["O", 0.905, 0.5707, 0.5556], ["O", 0.1289, 0.2361, 0.8942], ["O", 0.9131, 0.487, 0.8516], ["Si", 0.08, 0.1145, 0.253], ["O", 0.349, 0.9584, 0.869], ["O", 0.1045, 0.8184, 0.3542], ["Si", 0.2457, 0.9829, 0.3644], ["O", 0.1106, 0.4418, 0.8633], ["Al", 0.1016, 0.4508, 0.4033], ["O", 0.9573, 0.9178, 0.4157], ["O", 0.612, 0.0531, 0.8896], ["O", 0.063, 0.4229, 0.7116], ["O", 0.2764, 0.385, 0.2249], ["Al", 0.8479, 0.1804, 0.3531], ["Si", 0.7799, 0.4049, 0.8201], ["O", 0.6441, 0.3889, 0.5447], ["O", 0.3851, 0.2082, 0.557], ["O", 0.3076, 0.903, 0.239], ["O", 0.7657, 0.5962, 0.4888], ["O", 0.0048, 0.7631, 0.6536], ["O", 0.7312, 0.3861, 0.4388], ["O", 0.968, 0.5611, 0.4684], ["O", 0.9818, 0.1471, 0.2211], ["O", 0.7157, 0.954, 0.6639], ["O", 0.1205, 0.0576, 0.5377], ["Si", 0.5851, 0.7236, 0.4584], ["Si", 0.0723, 0.6678, 0.6532], ["Si", 0.703, 0.6303, 0.7046], ["Si", 0.6858, 0.2352, 0.423], ["O", 0.0507, 0.5865, 0.3057], ["O", 0.5989, 0.6156, 0.6651], ["O", 0.005, 0.3551, 0.3488], ["O", 0.7593, 0.0209, 0.8238], ["O", 0.7166, 0.2444, 0.8297], ["O", 0.8843, 0.0873, 0.7372], ["Si", 0.0072, 0.8617, 0.7861], ["O", 0.8892, 0.7046, 0.7924], ["Si", 0.352, 0.5422, 0.4569], ["Al", 0.475, 0.828, 0.5045], ["O", 0.8178, 0.1468, 0.2886], ["O", 0.4531, 0.9541, 0.484], ["Si", 0.0176, 0.5728, 0.5213], ["Si", 0.0609, 0.4508, 0.3017], ["O", 0.6988, 0.7133, 0.8387], ["Al", 0.8855, 0.0661, 0.676], ["Si", 0.728, 0.6229, 0.8051], ["O", 0.3253, 0.8416, 0.7881], ["Si", 0.9574, 0.3663, 0.6681], ["O", 0.7875, 0.189, 0.1999], ["Al", 0.3895, 0.6793, 0.605], ["O", 0.3806, 0.3498, 0.2895], ["H", 0.5563, 0.4, 0.2038], ["H", 0.897, 0.6843, 0.2569], ["H", 0.2684, 0.9592, 0.2335], ["H", 0.7141, 0.2044, 0.2066], ["H", 0.5213, 0.0292, 0.8788], ["H", 0.3081, 0.9848, 0.8929], ["H", 0.6103, 0.9007, 0.9158], ["H", 0.1956, 0.302, 0.9146]]}, "structure_after_r2scan": {"lattice_angstrom": [[11.46, 0.0, 0.0], [-5.73, 9.924, 0.0], [0.0, 0.0, 28.801]], "sites_fractional": [["Mo", 0.1569, 0.6664, 0.0507], ["Se", 0.8235, 0.3334, 0.9929], ["Se", 0.8241, 0.3358, 0.1079], ["Mo", 0.3236, 0.9993, 0.0507], ["Se", 0.9906, 0.6673, 0.9928], ["Se", 0.9905, 0.6664, 0.1084], ["Mo", 0.1563, 0.166, 0.0509], ["Se", 0.8232, 0.8332, 0.9934], ["Se", 0.8237, 0.8323, 0.1093], ["Mo", 0.3236, 0.5001, 0.0512], ["Se", 0.9881, 0.1647, 0.9939], ["Se", 0.9908, 0.1673, 0.1087], ["Mo", 0.4897, 0.8323, 0.0513], ["Se", 0.157, 0.4995, 0.9931], ["Se", 0.1567, 0.5, 0.1088], ["Mo", 0.4902, 0.3323, 0.0507], ["Se", 0.1564, 0.9995, 0.9931], ["Se", 0.1569, 0.9995, 0.1086], ["Mo", 0.6566, 0.6668, 0.0511], ["Se", 0.3233, 0.3333, 0.9934], ["Se", 0.3234, 0.3324, 0.1084], ["Mo", 0.8236, 0.9989, 0.0519], ["Se", 0.49, 0.6662, 0.9934], ["Se", 0.4899, 0.6661, 0.1091], ["Mo", 0.6571, 0.1671, 0.0512], ["Se", 0.3241, 0.8328, 0.993], ["Se", 0.3228, 0.8326, 0.1086], ["Mo", 0.8239, 0.5008, 0.0504], ["Se", 0.4906, 0.1659, 0.993], ["Se", 0.4898, 0.1654, 0.1085], ["Mo", 0.9899, 0.8329, 0.051], ["Se", 0.6565, 0.5004, 0.993], ["Se", 0.6569, 0.4995, 0.1083], ["Mo", 0.9901, 0.3333, 0.0509], ["Se", 0.658, 0.0005, 0.9949], ["Se", 0.6559, 0.9992, 0.1091], ["O", 0.1419, 0.2907, 0.5497], ["Si", 0.9029, 0.1917, 0.4559], ["Si", 0.2468, 0.8035, 0.5655], ["O", 0.8531, 0.8281, 0.3406], ["O", 0.126, 0.229, 0.2957], ["Si", 0.2707, 0.0716, 0.5351], ["O", 0.3006, 0.782, 0.3235], ["O", 0.2399, 0.5244, 0.5978], ["O", 0.4264, 0.7161, 0.4535], ["O", 0.4871, 0.7653, 0.8173], ["O", 0.8613, 0.6291, 0.402], ["O", 0.168, 0.6999, 0.8594], ["Si", 0.4169, 0.7751, 0.771], ["O", 0.2298, 0.1415, 0.2315], ["Si", 0.9751, 0.8664, 0.6852], ["O", 0.5008, 0.4152, 0.6109], ["O", 0.2717, 0.9529, 0.5649], ["O", 0.7222, 0.6278, 0.5821], ["Si", 0.2411, 0.8444, 0.8316], ["Si", 0.9029, 0.0704, 0.7892], ["O", 0.0637, 0.8978, 0.7329], ["O", 0.5265, 0.1555, 0.4262], ["Si", 0.3581, 0.298, 0.2341], ["O", 0.1521, 0.7176, 0.5229], ["O", 0.9875, 0.9973, 0.6612], ["Si", 0.9023, 0.2159, 0.2402], ["O", 0.744, 0.9952, 0.3538], ["Si", 0.7413, 0.1366, 0.8556], ["Si", 0.4021, 0.0293, 0.4511], ["O", 0.9467, 0.9594, 0.8012], ["O", 0.1915, 0.0825, 0.3742], ["O", 0.0091, 0.2148, 0.8125], ["O", 0.1591, 0.1985, 0.4623], ["O", 0.7604, 0.5299, 0.6895], ["O", 0.4846, 0.3126, 0.2061], ["O", 0.7451, 0.2347, 0.3719], ["O", 0.6403, 0.5845, 0.7555], ["Al", 0.6355, 0.8213, 0.8469], ["O", 0.783, 0.3081, 0.6813], ["O", 0.9323, 0.1217, 0.4999], ["Si", 0.1525, 0.6973, 0.3455], ["Si", 0.1531, 0.5702, 0.7358], ["O", 0.0419, 0.4523, 0.5384], ["O", 0.1354, 0.6769, 0.7038], ["O", 0.5738, 0.2286, 0.6173], ["Si", 0.6065, 0.1955, 0.6677], ["Si", 0.7318, 0.3959, 0.7158], ["Si", 0.0724, 0.5482, 0.8405], ["O", 0.3056, 0.9412, 0.4078], ["Al", 0.9459, 0.7864, 0.3807], ["O", 0.0002, 0.347, 0.4462], ["Si", 0.5808, 0.5795, 0.6099], ["O", 0.4455, 0.7851, 0.6516], ["Si", 0.8267, 0.5422, 0.4484], ["O", 0.5487, 0.0418, 0.6747], ["Si", 0.2584, 0.3782, 0.283], ["Si", 0.0339, 0.2777, 0.8644], ["O", 0.2791, 0.5155, 0.5067], ["O", 0.3059, 0.0669, 0.481], ["O", 0.1882, 0.733, 0.6145], ["O", 0.83, 0.7021, 0.26], ["O", 0.8801, 0.2136, 0.8853], ["O", 0.0828, 0.5533, 0.7852], ["O", 0.734, 0.8699, 0.2692], ["Si", 0.0901, 0.1685, 0.5133], ["O", 0.6852, 0.7877, 0.4174], ["O", 0.2615, 0.4692, 0.414], ["Al", 0.6843, 0.9722, 0.2964], ["O", 0.8213, 0.7818, 0.7047], ["O", 0.6481, 0.8446, 0.9056], ["Al", 0.0871, 0.092, 0.4162], ["O", 0.9326, 0.1222, 0.4058], ["O", 0.5326, 0.9615, 0.2878], ["Si", 0.1774, 0.4457, 0.5506], ["O", 0.3423, 0.0228, 0.3191], ["O", 0.7486, 0.1596, 0.4563], ["O", 0.94, 0.2296, 0.6488], ["O", 0.5033, 0.5596, 0.461], ["O", 0.3841, 0.7907, 0.5587], ["O", 0.6235, 0.8211, 0.5045], ["Si", 0.5256, 0.3091, 0.5827], ["O", 0.6903, 0.4777, 0.8278], ["O", 0.1297, 0.8861, 0.8187], ["O", 0.0037, 0.9626, 0.2715], ["Al", 0.8132, 0.9196, 0.3886], ["O", 0.995, 0.3739, 0.2546], ["O", 0.5765, 0.274, 0.7097], ["O", 0.227, 0.4914, 0.302], ["Si", 0.3779, 0.918, 0.2914], ["O", 0.3122, 0.6297, 0.7459], ["O", 0.1364, 0.6135, 0.3909], ["O", 0.9806, 0.5044, 0.6418], ["Si", 0.5647, 0.9056, 0.6797], ["Si", 0.7579, 0.5492, 0.5436], ["O", 0.5343, 0.869, 0.7348], ["O", 0.506, 0.6433, 0.5837], ["Si", 0.8507, 0.8395, 0.2832], ["O", 0.8091, 0.4215, 0.7634], ["O", 0.9059, 0.5741, 0.5564], ["O", 0.1232, 0.231, 0.8937], ["O", 0.9138, 0.4893, 0.8509], ["Si", 0.0866, 0.1158, 0.254], ["O", 0.3492, 0.9606, 0.8671], ["O", 0.1061, 0.8182, 0.3542], ["Si", 0.2469, 0.9827, 0.3641], ["O", 0.1102, 0.4413, 0.8629], ["Al", 0.1038, 0.4512, 0.4034], ["O", 0.9612, 0.9193, 0.4162], ["O", 0.6104, 0.0536, 0.8874], ["O", 0.0635, 0.4228, 0.7107], ["O", 0.2802, 0.3862, 0.2255], ["Al", 0.8527, 0.1814, 0.3529], ["Si", 0.781, 0.4077, 0.8194], ["O", 0.6469, 0.3891, 0.5459], ["O", 0.3875, 0.2091, 0.557], ["O", 0.3075, 0.8915, 0.2407], ["O", 0.7642, 0.595, 0.4894], ["O", 0.0022, 0.7627, 0.6534], ["O", 0.7292, 0.385, 0.4388], ["O", 0.9649, 0.5571, 0.4694], ["O", 0.9878, 0.1468, 0.2219], ["O", 0.7147, 0.9546, 0.6631], ["O", 0.1234, 0.0596, 0.5373], ["Si", 0.5867, 0.726, 0.4597], ["Si", 0.0699, 0.6677, 0.6533], ["Si", 0.7013, 0.6302, 0.7038], ["Si", 0.6883, 0.2354, 0.4225], ["O", 0.0565, 0.5872, 0.3061], ["O", 0.5966, 0.6177, 0.6648], ["O", 0.0097, 0.3557, 0.3491], ["O", 0.7581, 0.022, 0.8222], ["O", 0.7182, 0.2471, 0.8277], ["O", 0.8836, 0.088, 0.7363], ["Si", 0.0058, 0.8622, 0.7854], ["O", 0.8878, 0.705, 0.7911], ["Si", 0.3529, 0.5456, 0.4574], ["Al", 0.4755, 0.8299, 0.5052], ["O", 0.8243, 0.1472, 0.289], ["O", 0.4543, 0.9554, 0.4842], ["Si", 0.0158, 0.5712, 0.5221], ["Si", 0.067, 0.4516, 0.3019], ["O", 0.6961, 0.7151, 0.8364], ["Al", 0.8844, 0.0667, 0.6754], ["Si", 0.7268, 0.6234, 0.8043], ["O", 0.323, 0.8406, 0.7866], ["Si", 0.9562, 0.3662, 0.6678], ["O", 0.7931, 0.1872, 0.2004], ["Al", 0.3885, 0.6791, 0.6051], ["O", 0.3865, 0.3522, 0.2896], ["H", 0.5539, 0.3993, 0.1948], ["H", 0.9071, 0.6964, 0.2502], ["H", 0.2816, 0.9545, 0.2295], ["H", 0.7307, 0.2197, 0.2032], ["H", 0.5193, 0.0292, 0.8769], ["H", 0.3106, 0.9929, 0.8899], ["H", 0.6188, 0.9049, 0.9165], ["H", 0.1989, 0.2948, 0.9118]]}, "definitions": "The barrier for holes is the channel's valence edge less the insulator's, and that for electrons is the insulator's conduction edge less the channel's. By our own rule, the glass's valence edge passes over one filled level for every 20 anions, which in oxides usually puts it 0.2 to 0.7 eV under the highest, and with nitrogen can put it further. Its conduction edge passes over up to as many empty levels that are spread over fewer than ten atoms.", "run_times": ["r²SCAN and HSE06 on the channel in our DFT code, 2 runs (3 to 12 atoms): 10 to 58 s each on 16 vCPUs (AMD EPYC).", "melt, quench and vibrations of the glass with PET-MAD, 6 runs (116 atoms): 2,184 to 2,346 s each on 4 vCPUs (AMD EPYC).", "r²SCAN relaxation of the glass in our DFT code, 6 runs (116 atoms): 107 to 225 s each on 16 vCPUs (AMD EPYC, Intel Xeon).", "levels of the glass in our DFT code, once with HSE06 and twice with dielectric-dependent PBE0, 6 runs (116 atoms): 189 to 423 s each on 16 vCPUs (AMD EPYC).", "melt and quench of the film with PET-MAD, 16 runs (157 atoms): 2,177 to 3,056 s each on 4 vCPUs (AMD EPYC).", "relaxation of the sheet on the film with PET-MAD and D3, 16 runs (193 atoms): 630 to 1,792 s each on 4 vCPUs (AMD EPYC).", "r²SCAN+rVV10 relaxation of the stack in our DFT code, 16 runs (193 atoms): 75 to 249 s each on 16 vCPUs (AMD EPYC, Intel Xeon)."]}